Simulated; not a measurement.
{"formula": "LiAgPdF5", "space_group": "C2/c", "property": "relaxed structure and formation energy", "method": {"name": "r²SCAN", "program": "dft", "known_error": "On oxides and halides in our tests, it missed measured formation enthalpies by 0.07 eV per atom and volumes by 1% on average. Its competing phases and elements may have used any of our builds. Put on one zero, their energies agreed within 0.13 meV per atom in nine of ten, but about one magnetic run in fifty ended in another state."}, "notes": ["The hull is built from a list of measured and predicted phases of these elements, in the same method. Most of those were relaxed by a learned potential and then loosely by DFT, which in a few left the potential's cell as it was.", "In our tests the cohesive energies of 22 transition metals missed by 0.4 eV per atom on average, and a compound carries its elements' errors in proportion.", "A label such as F1 counts that element's sites, in the structure's order.", "The formation energy is relative to bcc Li, fcc Ag, fcc Pd (ferromagnetic in r²SCAN, unlike the real metal; the moments lower that metal by about 10 meV per Pd atom) and F₂ molecules.", "Our list of phases has no other structure of this formula, so none was compared.", "r²SCAN can choose the wrong magnetic order, or give one to a crystal that really has none."], "caution": "Some of these results are doubtful; see the notes after them.", "values": {"formation_energy_eV_per_atom": -1.837, "energy_above_hull_meV_per_atom": 28, "cohesive_energy_eV_per_atom": 3.45, "band_gap_eV": 0.98, "gap_is_direct": false, "least_direct_gap_eV": 1.0, "density_g_per_cm3": 4.65, "volume_Å3_per_atom": 14.13, "magnetic_order": "antiferromagnetic", "kind_of_order_is_decided_in_this_method": true, "net_moment_μB_per_formula_unit": 0.0, "dimensions_of_bonding": 3, "is_polar": false, "nearest_neighbours_Å": {"Li–F": 1.87, "Pd–F": 1.96, "Ag–F": 2.31}, "neighbours": {"Li": "4 F at 1.87 Å [LiF₄ tetrahedron, angles 96 to 117°]", "Ag": "7 F (5 at 2.31 to 2.50 and 2 at 2.91 Å)", "Pd": "6 F (2 at 1.96, 2 at 1.97 and 2 at 2.13 Å) [PdF₆ octahedron]", "F1": "2 Pd at 2.13 Å and 1 Ag at 2.31 Å", "F2": "1 Li at 1.87 Å, 1 Pd at 1.96 Å and 1 Ag at 2.43 Å", "F3": "1 Li at 1.87 Å, 1 Pd at 1.97 Å and 2 Ag at 2.50 and 2.91 Å"}, "shortest_distances_of_other_pairs_Å": {"Li–Ag": 3.24, "Li–Pd": 3.42, "Ag–Pd": 3.49}, "lowest_mixture_of_other_formulas": [{"formula": "Ag2PdF6", "space_group": "P4_2/mnm", "share_of_atoms": 0.562, "formation_energy_eV_per_atom": -1.435, "structure_is_from": "OQMD"}, {"formula": "LiF", "space_group": "Fm-3m", "share_of_atoms": 0.25, "formation_energy_eV_per_atom": -3.171, "structure_is_from": "the Materials Project"}, {"formula": "PdF2", "space_group": "Pa-3", "share_of_atoms": 0.188, "formation_energy_eV_per_atom": -1.412, "structure_is_from": "the Materials Project"}], "energy_above_that_mixture_meV_per_atom": 28}, "structure": {"cell": {"a": 6.941, "b": 8.996, "c": 7.975, "beta": 114.81}, "sites": [["Li", "4e", 0, 0.0573, 0.25], ["Ag", "4e", 0, 0.4175, 0.25], ["Pd", "4c", 0.25, 0.25, 0], ["F", "4e", 0, 0.674, 0.25], ["F", "8f", 0.0386, 0.1959, 0.0922], ["F", "8f", 0.2431, 0.0513, 0.8933]], "relaxed_in": "r²SCAN", "before_relaxation": {"source": "a calculated one from the Alexandria database", "space_group": "C2/c", "cell": {"a": 7.074, "b": 9.065, "c": 8.18, "beta": 114.37}, "sites": [["Li", "4e", 0, 0.0573, 0.25], ["Ag", "4e", 0, 0.424, 0.25], ["Pd", "4c", 0.25, 0.25, 0], ["F", "4e", 0, 0.6864, 0.25], ["F", "8f", 0.0418, 0.2, 0.0966], ["F", "8f", 0.2451, 0.0483, 0.899]]}}, "notes_on_the_results": {"notes": ["DFT reaches this structure both by itself and after a learned potential has taken the relaxation's first steps. No distortion of lower symmetry was looked for, except any that an order of spins or orbitals brings, so the crystal may be unstable against one.", "Through its 4 F, Li shares an edge with 1 Ag, and corners with 4 Ag and 4 Pd. Through its 7 F, Ag shares edges with 1 Li, 2 Ag and 4 Pd, and corners with 4 Li. Through its 6 F, Pd shares edges with 4 Ag, and corners with 4 Li and 2 Pd (Pd–F–Pd 143°).", "The PdF₂ in the mixture lies 2 meV per atom below its usual form, which is in space group P4_2/mnm (COD 2310524).", "The band gap is indirect, from the zone-boundary point k = (0, 1, 0.5) to the zone-boundary point k = (0, 1, 0). The least direct gap lies at the zone-boundary point k = (0, 1, 0.5). Here k is in the reciprocal axes of the conventional cell.", "Without a U, the gap in r²SCAN of a compound with moments on an open d shell can be several times too narrow."]}, "run_times": {"relaxation_and_ground_state": ["The learned potential PET-MAD, first guess at the structure, which DFT may not use (16 atoms): 15 s on 4 vCPUs (AMD EPYC).", "r²SCAN single point, 7 runs (16 atoms): from 21 s (96 k-points, light settings) to 41 s (45 k-points, spin-polarised) on 4 vCPUs (Intel Xeon), summing to 3.5 min.", "r²SCAN single point, 20 runs: from 6 s (16 atoms, 240 k-points) to 47 s (64 atoms, 24 k-points, spin-polarised, light settings) on 16 vCPUs, summing to 7.3 min.", "r²SCAN relaxation, 7 runs (16 atoms): from 6 s (175 k-points, 2 steps) to 56 s (100 k-points, spin-polarised, 10 steps) on 16 vCPUs, summing to 2.8 min.", "r²SCAN single point, 4 runs (spin-polarised, light settings): from 15 s (16 atoms, 100 k-points) to 1.7 min (32 atoms, 48 k-points) on 16 vCPUs, summing to 2.9 min.", "r²SCAN single point with band energies, 3 runs (16 atoms, 180 k-points, spin-polarised): from 34 s (bands at 17 k-points) to 49 s (bands at 52 k-points) on 16 vCPUs (Intel Xeon), summing to 2.0 min.", "Together these used 4.2 vCPU-hours."]}}